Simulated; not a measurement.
{"formula": "CeFe2Al10", "space_group": "Cmcm", "property": "surface energy and work function", "of": {"face": "(1 1 1)", "terminations": ["Al, with Al at 0.09 Å and Al at 0.60 Å beneath it as cut", "2 Al, with 2 Al at 0.21 Å and CeAl at 0.77 Å beneath it as cut"]}, "method": {"name": "r²SCAN on a slab", "program": "dft", "known_error": "In our r²SCAN tests on four faces of Fe and Ni, work functions were 0.25 to 1.0 eV too low, and Fe's mean surface energy matched measurement; other magnets' are untested."}, "notes": ["The slab was started in the crystal's magnetic order, and no other was tried at the face.", "Its f electrons can settle in other orbitals than the crystal's, which isn't checked directly. In our tests that moved a metal's surface energy by about 0.1 J/m², and made an oxide's far too high.", "The surface stress is rough: in our test on one face of a metal, it went from 0.8 to 1.9 N/m with the mesh and the thickness.", "The moments are sizes, for each element's outermost atoms, however deep those lie. Each is within a sphere whose radius is about 0.4 of its atom's shortest bond, so a change in that bond at the face changes the value by that alone.", "The cut breaks 31.7 Al–Al (2.57 to 3.02 Å), 13.2 Fe–Al (2.51 to 2.72 Å), 10.6 Ce–Al (3.13 to 3.59 Å) and 2.6 Ce–Fe (3.41 to 3.42 Å) bonds per nm², for the two new faces together.", "The slab's two sides differ, so its energy and stress are their means, and any pair of numbers is in the order of the terminations.", "The slab is bare and stoichiometric. A learned potential (PET-OMat) chose its cut and starting positions, from which r²SCAN relaxed it, with its middle held. A reconstruction may have been missed, and no other thickness was tried.", "The remaining notes are on the crystal's structure and ground state.", "r²SCAN leaves the 4f electron of trivalent Ce at the Fermi level, which can make an insulator a metal. A partly filled 4f shell has several states in r²SCAN, and a calculation can end in one that is up to 0.1 eV per atom above the lowest.", "r²SCAN can give a metal moments that are too large, or that the real one lacks, and can choose the wrong order."], "structure": {"cell": {"a": 8.914, "b": 10.153, "c": 8.966}, "sites": [["Ce", "4c", 0, 0.1228, 0.25], ["Fe", "8d", 0.25, 0.25, 0], ["Al", "8e", 0.2278, 0, 0], ["Al", "8f", 0, 0.1624, 0.5987], ["Al", "8f", 0, 0.3769, 0.0532], ["Al", "8g", 0.1489, 0.6276, 0.25], ["Al", "8g", 0.2301, 0.3608, 0.25]], "relaxed_in": "r²SCAN", "starting_structure": "a calculated one from the Materials Project", "slab": {"atoms": 104, "thickness_A": 10.7, "surface_cell": {"a": 12.64, "b": 13.51, "gamma": 62.3}}}, "values": {"mean_surface_energy_J_per_m2": 1.58, "work_function_eV": [4.38, 4.03], "mean_tensile_surface_stress_averaged_over_directions_N_per_m": 1.0, "outer_atoms_move_out_from_slab_middle_A": [{"Al": -0.18}, {"Al": -0.08}], "moment_within_spheres_of_topmost_atoms_μB": [{"Fe": {"least": 2.13, "greatest": 2.45}, "Ce": 0.69}, {"Fe": 1.94, "Ce": 0.93}], "their_moment_within_spheres_in_the_crystal_μB": [{"Fe": 1.23, "Ce": 0.61}, {"Fe": 1.23, "Ce": 0.61}]}, "ground_state": {"method": "r²SCAN", "program": "dft", "energy_above_hull_meV_per_atom": 0, "magnetic_order": "antiferromagnetic"}, "notes_on_the_results": {"notes": ["Another cut of this face gives 1.58 J/m², as the mean of its two sides.", "Another cut of this face gives 1.58 J/m²."]}, "run_times": {"this_property": ["The learned potential PET-OMat, first guess at the structure, which DFT may not use (52 atoms): 11 s on 4 vCPUs (AMD EPYC).", "The learned potential PET-OMat, screening and relaxations of candidate slabs, 8 runs: from 8 s (at most 96 atoms) to 7.9 min (at most 200 atoms, 9 faces) on 16 vCPUs, summing to 14 min.", "r²SCAN relaxation in a fixed cell (104 atoms, 20 k-points, spin-polarised, cell with vacuum, 5 steps): 17 s on one H100 GPU.", "r²SCAN relaxation in a fixed cell, 5 runs (104 atoms, spin-polarised, cell with vacuum): from 7.2 min (15 k-points, 6 steps) to 16 min (15 k-points, 7 steps) on 16 vCPUs (AMD EPYC), summing to 50 min.", "r²SCAN single point, 9 runs (spin-polarised): from 4.5 min (52 atoms, 336 k-points) to 34 min (104 atoms, 42 k-points, cell with vacuum) on 16 vCPUs, summing to 1.7 h.", "Together these used 44 vCPU-hours and 17 s of an H100.", "These runs were for 6 cuts of its faces together."]}}